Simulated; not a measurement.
{"formula": "CuPdIrS4", "space_group": "Imma", "property": "optical response and colour of a metal", "method": {"name": "r²SCAN", "program": "dft", "known_error": "In our tests on 21 metals, its reflectance near 633 nm missed the measured one by 4 percentage points in the median, but by 19 to 28 in copper, TiN and AuAl₂, and in an earlier test by 38 in VN."}, "notes": ["The spectrum is that of independent particles, without local fields or spin–orbit coupling. The free electrons' damping isn't calculated, but taken as 0.1 eV. The transitions between bands are smeared by 0.1 eV, and their lifetimes, which would smooth peaks and dips, are left out.", "A reflectance is a flat surface's at normal incidence, and the colour is that of its mirror reflection in daylight. They and ε are means over polarisations. The film is free-standing and has that mean ε, and the sunlight is AM1.5G. The sphere is far smaller than the wavelength, and a value for a range is a mean over photon energy. The dip is the lowest clear local minimum from 390 to 750 nm, and its place is only rough.", "The remaining notes are on the crystal's structure and ground state.", "r²SCAN puts Cu's and Ag's filled d levels too high, so such a compound's gap is typically 0.6 to 1.1 eV too narrow, and can close."], "caution": "Some of these results are doubtful; see the notes after them.", "structure": {"cell": {"a": 6.979, "b": 7.039, "c": 9.87}, "sites": [["Cu", "4e", 0, 0.25, 0.6256], ["Pd", "4c", 0.25, 0.25, 0.25], ["Ir", "4a", 0, 0, 0], ["S", "8h", 0, 0.0157, 0.2396], ["S", "8i", 0.2273, 0.25, 0.0066]], "relaxed_in": "r²SCAN", "starting_structure": "a calculated one from the Alexandria database"}, "values": {"unscreened_plasma_energy_of_free_electrons_eV": null, "polarisation_of_plasmon_and_onset": "none, as they are those of the mean ε", "lowest_plasmon_eV": null, "interband_onset_eV": null, "reflectance_percent": {"450 nm": 37, "550 nm": 34, "633 nm": 39, "650 nm": 39}, "permittivity_at_633_nm": {"ε1": 5.6, "ε2": 11}, "dip_in_reflectance": {"wavelength_nm": 520, "reflectance_percent": 33}, "interband_ε2": {"0.5 eV": 18, "0.75 eV": 14, "1 eV": 13, "1.25 eV": 18, "1.5 eV": 19, "2 eV": 11, "3 eV": 12, "5 eV": 6.3}, "colour_CIELAB": {"L*": 66, "a*": 6, "b*": -2, "C*": 7}, "sunlight_absorbed_by_an_opaque_piece_percent": 58, "daylight_through_a_10_nm_film_percent": 42, "width_of_hyperbolic_range_eV": 0.0, "absorption_of_a_small_sphere_in_water_um2_per_um3": {"400 to 700 nm": 13, "700 to 1350 nm": 5.2}, "mean_interband_ε2_from_800_to_2500_nm": 16}, "ground_state": {"method": "r²SCAN", "program": "dft", "energy_above_hull_meV_per_atom": 25, "magnetic_order": "none"}, "notes_on_the_results": {"notes": ["In this method it is a semimetal, whose few free carriers depend on how the Fermi level is smeared. Their plasma energy comes out about 0.8 eV, which is too rough to count as a value, and the plasmon gets none either.", "Up to 8 eV, the mean ε₂ of the transitions between bands has local peaks of 21 at 1.4 eV, 12 at 3.1 eV and 7.1 at 6.8 eV. It is already over 1 at 0.3 eV, the lowest energy that is looked at, so no onset is given.", "At 633 nm, depending on the polarisation, it reflects 35% along a, 43% along b and 39% along c, a contrast of 9 points by the unrounded values.", "The absorption of a small sphere of it in water has no strong, clear peak between 0.5 and 5 eV, but rises to 45 μm² per μm³ by 5 eV. The sphere's plasmon needs ε₁ near −3.5 and a small ε₂.", "From 3.59 eV to 3.72 eV, ε₁ is negative for one polarisation and positive for another. But to count as hyperbolic it has to be larger in size than ε₂ in both, and no such range is 0.05 eV wide. Within that stretch it comes nearest at 3.64 eV, where ε is 0.87 + 7.9i along a, −0.29 + 9.9i along b and 0.23 + 8.3i along c."]}, "run_times": {"this_property": ["r²SCAN single point with independent-particle optics (14 atoms, 288 k-points, 144-point k-mesh for the optics, 170 bands, k·p interpolation between the k-points): 2.3 min on 4 vCPUs (AMD EPYC)."]}}